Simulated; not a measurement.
{"formula": "HfZr2TiCu2", "space_group": "P4mm", "property": "relaxed structure and formation energy", "method": {"name": "r²SCAN", "program": "dft", "known_error": "On alloys and other crystals with few anions or none in our tests, it missed measured formation enthalpies by 0.05 eV per atom and volumes by 1.5% on average. Its competing phases and elements may have used any of our builds. Put on one zero, their energies agreed within 0.13 meV per atom in nine of ten, but about one magnetic run in fifty ended in another state."}, "notes": ["A learned potential took the relaxation's first steps, and DFT finished it. No distortion of lower symmetry was looked for, except any that an order of spins or orbitals brings, so the crystal may be unstable against one.", "The values with spin–orbit coupling rest on a further run, with no atom moved. All the others leave it out.", "The hull is built from a list of measured and predicted phases of these elements, in the same method. Most of those were relaxed by a learned potential and then loosely by DFT, which in a few left the potential's cell as it was.", "In our tests the cohesive energies of 22 transition metals missed by 0.4 eV per atom on average, and a compound carries its elements' errors in proportion.", "The states at the Fermi level are averaged over about 0.1 eV.", "A label such as Zr1 counts that element's sites, in the structure's order.", "Our list of phases has no other structure of this formula, so none was compared."], "structure": {"cell": {"a": 3.134, "c": 11.024}, "sites": [["Hf", "1a", 0, 0, 0], ["Zr", "1a", 0, 0, 0.3203], ["Zr", "1b", 0.5, 0.5, 0.5231], ["Ti", "1b", 0.5, 0.5, 0.8257], ["Cu", "1a", 0, 0, 0.6952], ["Cu", "1b", 0.5, 0.5, 0.154]], "relaxed_in": "r²SCAN", "before_relaxation": {"source": "a calculated one, made by putting other elements into a structure from the Materials Project or the Crystallography Open Database and relaxing it with the learned potential PET-OMat", "space_group": "P4mm", "cell": {"a": 3.133, "c": 11.121}, "sites": [["Hf", "1a", 0, 0, 0], ["Zr", "1a", 0, 0, 0.3203], ["Zr", "1b", 0.5, 0.5, 0.5225], ["Ti", "1b", 0.5, 0.5, 0.8268], ["Cu", "1a", 0, 0, 0.6947], ["Cu", "1b", 0.5, 0.5, 0.1548]]}}, "values": {"formation_energy_eV_per_atom": -0.119, "energy_above_hull_meV_per_atom": 13, "cohesive_energy_eV_per_atom": 5.16, "band_gap_eV": 0.0, "states_at_fermi_level_per_eV_per_atom": 0.54, "unenhanced_sommerfeld_coefficient_mJ_per_K2_per_mol_of_atoms": 1.27, "density_g_per_cm3": 8.22, "volume_Å3_per_atom": 18.04, "magnetic_order": "none", "formation_energy_with_spin_orbit_eV_per_atom": -0.122, "band_gap_with_spin_orbit_eV": 0.0, "states_at_fermi_level_with_spin_orbit_per_eV_per_atom": 0.54, "dimensions_of_bonding": 3, "is_polar": true, "nearest_neighbours_Å": {"Ti–Cu": 2.64, "Hf–Cu": 2.79, "Zr–Cu": 2.88}, "neighbours": {"Hf": "5 Cu (4 at 2.79 and 1 at 3.36 Å), 4 Ti at 2.93 Å, 4 Hf at 3.13 Å and 1 Zr at 3.53 Å", "Zr1": "4 Cu at 2.88 Å, 8 Zr (4 at 3.13 and 4 at 3.15 Å) and 1 Hf at 3.53 Å", "Zr2": "4 Cu at 2.92 Å, 8 Zr (4 at 3.13 and 4 at 3.15 Å) and 1 Ti at 3.34 Å", "Ti": "4 Cu at 2.64 Å, 4 Hf at 2.93 Å, 4 Ti at 3.13 Å and 1 Zr at 3.34 Å", "Cu1": "4 Ti at 2.64 Å, 4 Zr at 2.92 Å, 4 Cu at 3.13 Å and 1 Hf at 3.36 Å", "Cu2": "4 Hf at 2.79 Å, 4 Zr at 2.88 Å and 4 Cu at 3.13 Å [distorted cuboctahedron]"}, "lowest_mixture_of_other_formulas": [{"formula": "HfZrCu", "space_group": "I4mm", "share_of_atoms": 0.5, "formation_energy_eV_per_atom": -0.143, "structure_is_from": "OQMD"}, {"formula": "Ti2Cu", "space_group": "I4/mmm", "share_of_atoms": 0.25, "formation_energy_eV_per_atom": -0.117, "structure_is_from": "the Materials Project"}, {"formula": "Zr2Cu", "space_group": "I4/mmm", "share_of_atoms": 0.25, "formation_energy_eV_per_atom": -0.128, "structure_is_from": "the Materials Project"}], "energy_above_that_mixture_meV_per_atom": 13}, "notes_on_the_results": {"notes": ["The formation energy is relative to hcp Hf, ω-Zr (lower in r²SCAN than its usual form), ω-Ti (lower in r²SCAN than its usual form) and fcc Cu.", "No lower state came from starting with parallel or opposed spins."]}, "run_times": {"relaxation_and_ground_state": ["The learned potential PET-MAD, first guess at the structure, which DFT may not use (6 atoms): 13 s on 4 vCPUs (AMD EPYC).", "r²SCAN single point, 10 runs: from 12 s (6 atoms, 100 k-points, spin-polarised) to 49 s (12 atoms, 144 k-points, spin-polarised, light settings) on 4 vCPUs (AMD EPYC), summing to 4.7 min.", "r²SCAN relaxation (6 atoms, 392 k-points, 6 steps): 27 s on 4 vCPUs (AMD EPYC).", "r²SCAN single point with band energies (6 atoms, 392 k-points, bands at 196 k-points): 34 s on 4 vCPUs (AMD EPYC).", "r²SCAN single point with density of states (6 atoms, 243 k-points, 1,944-point k-mesh for the density of states): 24 s on 4 vCPUs (AMD EPYC).", "r²SCAN+SOC single point with density of states (6 atoms, 243 k-points, 1,944-point k-mesh for the density of states): 28 s on 16 vCPUs (AMD EPYC).", "Together these used 33 vCPU-minutes."]}}